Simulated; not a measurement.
{"formula": "La2ScIr4As3", "space_group": "P-4m2", "property": "plasma frequency and Fermi velocity", "method": {"name": "r²SCAN", "program": "The DFT code and BoltzTraP2 26.3.1", "known_error": "In our tests on 28 metals, its plasma frequencies missed the measured ones by 13% in the median and were mostly too high, most of all in the magnets Fe and FeSn, at 1.7 and 2.6 times the measured."}, "notes": ["BoltzTraP2 interpolated the bands from 276 irreducible k-points. The sums over the Fermi surface are at 300 K, without spin–orbit coupling. The plasma frequency is Drude's, unscreened. All electrons are taken to have one mean free path λ, which isn't calculated. Correlations that make electrons heavier are left out."], "structure": {"cell": {"a": 4.15, "c": 11.075}, "sites": [["La", "2g", 0, 0.5, 0.2625], ["Sc", "1a", 0, 0, 0], ["Ir", "1c", 0.5, 0.5, 0.5], ["Ir", "1d", 0, 0, 0.5], ["Ir", "2g", 0, 0.5, 0.8517], ["As", "1b", 0.5, 0.5, 0], ["As", "2g", 0, 0.5, 0.6297]], "relaxed_in": "r²SCAN", "starting_structure": "a calculated one from the Alexandria database"}, "values": {"plasma_frequency_eV": 2.22, "rms_fermi_velocity_1e5_m_per_s": 2.75, "resistivity_times_mean_free_path_1e-16_ohm_m2": 30.9, "lowest_plasma_frequency_eV": 1.91, "highest_plasma_frequency_eV": 2.36, "resistivity_times_mean_free_path_along_best_axis_1e-16_ohm_m2": 28.1, "resistivity_times_mean_free_path_along_worst_axis_1e-16_ohm_m2": 38.6}, "ground_state": {"method": "r²SCAN", "program": "dft", "energy_above_hull_meV_per_atom": 134, "magnetic_order": "none"}, "notes_on_the_results": {"notes": ["The plasma frequency is 2.36 eV in the ab plane and 1.91 along c, with a root mean square of 2.22. On their own k-mesh, these sums have 0.47 states per eV and atom at the Fermi level.", "The resistivity times λ is 28.1 × 10⁻¹⁶ Ω m² in the ab plane and 38.6 along c, with a harmonic mean of 30.9."]}, "run_times": {"this_property": ["r²SCAN single point with band energies (10 atoms, 256 k-points, bands at 50 k-points): 26 s on 4 vCPUs (AMD EPYC).", "r²SCAN single point with band energies, 4 runs (10 atoms, 256 k-points): from 15 s (bands at 276 k-points) to 32 s (bands at 320 k-points) on 16 vCPUs (AMD EPYC), summing to 95 s.", "BoltzTraP2, band interpolation and Boltzmann transport, 3 runs (10 atoms, 5 bands): from 2 s (50 irreducible k-points) to 3 s (276 irreducible k-points) on 4 vCPUs (AMD EPYC), summing to 8 s.", "Together these used 28 vCPU-minutes."]}}